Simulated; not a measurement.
{"formula": "NaTmS2", "space_group": "R-3m", "property": "Seebeck coefficient against doping and temperature", "of": {"carriers": "electrons"}, "method": {"name": "Boltzmann equation at a constant relaxation time, on HSE06's bands without spin–orbit coupling, as our own script fitted them to its levels and r²SCAN's", "program": "Our DFT code and BoltzTraP2 26.3.1", "known_error": "In our only tests with gaps over 1 eV in r²SCAN, on three oxides and TiCoSb, whose gaps reach 2.2 eV, it fell short of all 14 measured coefficients, typically by a third. Those tests were with spin–orbit coupling."}, "notes": ["BoltzTraP2 interpolated the bands from 314 k-points that symmetry leaves distinct, and misses further points near the edges by about 2 meV.", "Each mass is that of one parabolic band with as many electrons and the same conductivity or Seebeck coefficient.", "The values without an axis are for grains of all orientations side by side.", "While one sign of carrier conducts, the coefficient depends on how the relaxation time changes with energy, and not on its length. The second set of values has scattering in proportion to the density of states, which in doped crystals missed measurements by more, nearly always falling short, and sometimes had the wrong sign.", "The highest power factor is sought among the dopings of 10¹⁷ to 10²¹ per cm³ that give the coefficient the carriers' own sign, and leave the Fermi level within 0.5 eV of the gap.", "Doping only moves the Fermi level in the static crystal's bands, which is crude at 10²¹ per cm³. Phonon drag and polarons are left out, and whether the crystal can be so doped or so heated isn't calculated.", "The remaining notes are on the crystal's structure and ground state.", "Tm is calculated as trivalent, with its 4f electrons held in the core, so their moment and levels are left out. Its PAW file is pslibrary's, regenerated with an added f projector that was set by agreement with VASP.", "Tm's empty 4f level may really lie below the conduction band, and narrow the gap.", "The gap in r²SCAN is usually too narrow, unless a real 4f level lies inside it."], "caution": "Some of these results are doubtful; see the notes after them.", "structure": {"cell": {"a": 3.912, "c": 19.817}, "sites": [["Na", "3a", 0, 0, 0], ["Tm", "3b", 0, 0, 0.5], ["S", "6c", 0, 0, 0.2418]], "relaxed_in": "r²SCAN", "starting_structure": "a measured one from the Crystallography Open Database"}, "values": {"net_doping_per_cm3": [1e+18, 1e+19, 1e+20, 1e+21], "seebeck_coefficient_microvolt_per_K": {"300 K": [-530, -334, -152, -41], "600 K": [-621, -423, -231, -80], "900 K": [-675, -477, -282, -115]}, "seebeck_coefficient_with_scattering_by_density_of_states_microvolt_per_K": {"300 K": [-480, -285, -114, -22], "600 K": [-571, -373, -185, -45], "900 K": [-622, -424, -231, -70]}, "seebeck_coefficient_by_axis_microvolt_per_K": {"a": {"300 K": [-531, -334, -153, -42], "600 K": [-623, -425, -233, -83], "900 K": [-679, -481, -286, -120]}, "c": {"300 K": [-528, -331, -149, -36], "600 K": [-615, -417, -225, -69], "900 K": [-664, -466, -270, -95]}}, "conductivity_over_relaxation_time_1e18_per_ohm_m_s": {"300 K": [0.055, 0.55, 5.4, 49], "600 K": [0.053, 0.53, 5.2, 48], "900 K": [0.051, 0.51, 5.0, 47]}, "conductivity_over_relaxation_time_by_axis_1e18_per_ohm_m_s": {"a": {"300 K": [0.062, 0.62, 6.1, 57], "600 K": [0.06, 0.6, 6.0, 56], "900 K": [0.058, 0.58, 5.8, 55]}, "c": {"300 K": [0.041, 0.41, 4.0, 33], "600 K": [0.038, 0.38, 3.7, 31], "900 K": [0.035, 0.35, 3.5, 29]}}, "fermi_level_above_the_conduction_band_bottom_eV": {"300 K": [-0.1, -0.03, 0.05, 0.26], "600 K": [-0.24, -0.12, 0.01, 0.25], "900 K": [-0.42, -0.24, -0.05, 0.23]}, "conductivity_mass_in_electron_masses": {"300 K": [0.52, 0.52, 0.52, 0.58], "600 K": [0.53, 0.54, 0.54, 0.59], "900 K": [0.56, 0.56, 0.56, 0.6]}, "seebeck_mass_in_electron_masses": {"300 K": [1.3, 1.3, 1.3, 1.4], "600 K": [1.3, 1.3, 1.3, 1.4], "900 K": [1.4, 1.4, 1.4, 1.4]}, "highest_power_factor_over_relaxation_time_1e10_W_per_m_K2_s": {"300 K": 13, "600 K": 34, "900 K": 62}, "doping_at_that_power_factor_per_cm3": {"300 K": 1e+20, "600 K": 4e+20, "900 K": 7e+20}, "seebeck_coefficient_at_that_power_factor_microvolt_per_K": {"300 K": -131, "600 K": -135, "900 K": -133}, "gap_of_these_bands_eV": 3.28}, "ground_state": {"method": "r²SCAN", "program": "our DFT code", "energy_above_hull_meV_per_atom": 0, "magnetic_order_without_4f_moments": "none"}, "notes_on_the_results": {"notes": ["The bands are r²SCAN's, corrected by a fit to HSE06's own levels at 58 k-points. Near the edges the fit misses a point that is left out of it by about 1 meV, on average.", "The bands have a gap of 3.28 eV, against a gap of 2.74 eV in r²SCAN. The 4f electrons of Tm are held in the core. That leaves out their moments, which would scatter the carriers, and their levels, which may lie in the gap and trap them.", "Within 0.3 eV of their bottom, the conduction bands have minima at the zone-boundary point k = (0, 0.5, 1) (3 valleys). Here k is in the reciprocal axes of the conventional cell. Valleys with a barrier of under 15 meV between them count as one.", "These bands leave out spin–orbit coupling, which our DFT code can't give with the PAW files that we made to hold 4f in the core. It would change the coefficient wherever it splits or moves a band's edge. In VASP's r²SCAN, the bands have a gap of 2.68 eV with it, and a gap of 2.75 eV without.", "The remaining notes are on the crystal's structure and ground state.", "Learned potentials relaxed some other structures of this formula and put them higher, and DFT didn't calculate them, so one may still be lower."]}, "run_times": {"this_property": ["Our DFT code, r²SCAN single point with band energies, 5 runs (4 atoms, 108 k-points): from 6 s (bands at 58 k-points) to 14 s (bands at 101 k-points) on 4 vCPUs, summing to 45 s.", "Gaussian-process model of a hybrid's correction to the bands, 3 runs: 1 to 2 s each on 4 vCPUs (Intel Xeon), summing to 4 s.", "Our DFT code, HSE06 single point with band energies, 2 runs (4 atoms, 64 k-points, light settings): 50 s (bands at 20 k-points) and 84 s (bands at 28 k-points) on 16 vCPUs (AMD EPYC).", "BoltzTraP2, band interpolation and Boltzmann transport (4 atoms, 4 bands, 314 irreducible k-points): 7 s on 4 vCPUs (Intel Xeon).", "BoltzTraP2, band interpolation and search for valleys (4 atoms, 4 bands, 314 irreducible k-points): 5 s on 4 vCPUs (Intel Xeon).", "Together these used 40 vCPU-minutes."]}}